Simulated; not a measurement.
{"formula": "NaSbO3", "space_group": "R-3", "property": "Mössbauer parameters", "of": {"nucleus": "121Sb"}, "method": {"name": "r²SCAN", "program": "dft", "known_error": "In our tests its isomer shifts missed 16 measured ones by 0.5 mm/s on average, and its quadrupole couplings missed 83 measured ones of various elements, three of them Sb's, by 10% in the median."}, "notes": ["The parameters are for atoms at rest. Velocities are for the γ ray of 37.13 keV. The coupling is eQVzz, for the ground level's tabulated quadrupole moment Q of −543 mb (Stone, IAEA, INDC(NDS)-0833, 2021).", "The isomer shift is against InSb, from the density at the nucleus by a straight line that is fitted to the measured shifts of 16 sites. In our tests that line put InSb itself at +0.47 mm/s, and not at zero. How well it ranks similar crystals hasn't been tested.", "Spin–orbit coupling is left out, which can move the gradients at and beside Sb. In our tests it moved some heavy elements' by next to nothing, and Bi's in Bi₂Se₃ by over half.", "The remaining notes are on the crystal's structure and ground state.", "The gap in r²SCAN is typically 20 to 30% too narrow, by our tests."], "caution": "The crystal's structure or ground state is in some doubt; see the notes after the results.", "structure": {"cell": {"a": 5.313, "c": 15.901}, "sites": [["Na", "6c", 0, 0, 0.1396], ["Sb", "6c", 0, 0, 0.3393], ["O", "18f", 0.0102, 0.3881, 0.9295]], "relaxed_in": "r²SCAN", "starting_structure": "a measured one from the Crystallography Open Database"}, "values": {"sites": {"Sb": {"isomer_shift_mm_per_s": 7.83, "quadrupole_coupling_mm_per_s": -1.48, "Vzz_1e21_V_per_m2": 3.37, "asymmetry": 0, "Vzz_axis": "along c"}}}, "ground_state": {"method": "r²SCAN", "program": "dft", "energy_above_hull_meV_per_atom": 0, "magnetic_order": "none"}, "notes_on_the_results": {"notes": ["By Löwdin's projections, Sb's valence shell holds 1.00 s and 1.78 p electrons, of which the p orbital along the axis of Vzz holds 0.59 electrons, and the two across it 0.59 each on average. These counts move charge from anions to cations, so they compare only between sites with like neighbours, and to about 0.03 electron. In our tests an imbalance of under 0.2 electron followed the gradient poorly. In a few test crystals an s electron was worth about −19 mm/s of shift, and a p electron +1.", "The remaining notes are on the crystal's structure and ground state.", "Learned potentials relaxed some other structures of this formula and put them higher, and DFT didn't calculate them, so one may still be lower."]}, "run_times": {"this_property": ["r²SCAN single point with electric field gradients (10 atoms, 320 k-points): 6 s on 4 vCPUs (AMD EPYC).", "r²SCAN single point (10 atoms, 320 k-points): 8 s on 4 vCPUs (AMD EPYC).", "Together these used 56 vCPU-seconds."]}}